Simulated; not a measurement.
{"formula": "FeNi6As", "space_group": "P4/mmm", "property": "Bader charges", "method": {"name": "r²SCAN, with Bader's analysis of the density", "program": "our DFT code", "known_error": "In our tests on over 100 crystals, our DFT code's and VASP's mean charges of an element differed by 0.01 e in the median, and by about 0.3 e at most, in perchlorates, where our DFT code's match a calculation with all the electrons."}, "notes": ["Sites are numbered by element in the order of the structure's list, and are given only where an element's atoms differ by 0.05 e or more.", "A Bader charge is not an oxidation state: in a salt it's usually smaller, and in an alloy it also counts how the atoms share the space.", "Our own script averages the atoms' charges, and gives any maximum of the density on a bond between two like atoms of a non-metal or metalloid to those atoms.", "Electrons between the atoms, as in an electride, count as an atom's unless the density has a maximum there.", "The remaining notes are on the crystal's structure and ground state.", "r²SCAN puts the magnetic metals Cr, Fe and Co too low in energy beside many of their compounds, so one that has been made can seem unstable, most of all where that element is among its competing phases.", "r²SCAN can give a metal moments that are too large, or that the real one lacks, and can choose the wrong order."], "caution": "The crystal's structure or ground state is in some doubt; see the notes after the results.", "structure": {"cell": {"a": 3.529, "c": 7.114}, "sites": [["Fe", "1a", 0, 0, 0], ["Ni", "1c", 0.5, 0.5, 0], ["Ni", "1d", 0.5, 0.5, 0.5], ["Ni", "4i", 0, 0.5, 0.2448], ["As", "1b", 0, 0, 0.5]], "relaxed_in": "r²SCAN", "starting_structure": "a calculated one from the Alexandria database"}, "values": {"mean_charges_e": {"Fe": 0.55, "Ni": -0.05, "As": -0.24}, "charges_of_unlike_sites_e": {"Ni1": -0.13, "Ni2": 0.04, "Ni3": -0.06}, "mean_basin_volumes_Å3": {"Fe": 10.1, "Ni": 10.7, "As": 14.2}}, "ground_state": {"method": "r²SCAN", "program": "our DFT code", "energy_above_hull_meV_per_atom": 40, "magnetic_order": "ferromagnetic", "kind_of_order_is_decided_in_this_method": false}, "notes_on_the_results": {"notes": ["The remaining notes are on the crystal's structure and ground state.", "The magnetic order is undecided, since the lowest states are too close to rank with confidence."]}, "run_times": {"this_property": ["Our DFT code, r²SCAN single point with Bader charges (8 atoms, 968 k-points, spin-polarised): 2.5 min on 4 vCPUs (Intel Xeon)."]}}